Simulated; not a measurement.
{"pair": "Cr–Ge", "atomic_numbers": [24, 32], "series": ["Short-range repulsion between Cr and another atom", "Short-range repulsion between Ge and another atom"], "about": "The energy of two neutral atoms as they're pushed together, over that of the separate atoms in the same method. It sets how an ion scatters and slows in plasma etching, sputtering and implantation. Each value is that of the lowest electronic state found with the nuclei at rest. A real collision can be too fast to stay in that state, and can eject electrons, and in a solid the neighbours change the last few eV.", "method": "All-electron calculations in PySCF, spin-unrestricted, with scalar relativity (spin-free X2C), Gaussian nuclei, density fitting and no spin–orbit coupling. The basis is Dyall's uncontracted all-electron triple-zeta one, to which we added even-tempered diffuse functions, and d and f functions in its gaps. It has no counterpoise correction. Of the functionals, r²SCAN is the main one, and only ωB97M-V has a term for dispersion.", "search": "At each distance r²SCAN searched the spins and the numbers of filled σ, π, δ and φ orbitals, in the like double-zeta basis, with real orbitals and the symmetry C2v. It moved one electron at a time, tried the neighbouring distances' configurations and orbitals, and tried opposite spins on the two atoms. The other methods ranked up to twelve of its configurations within 2 eV of its lowest, in that basis. Its own lowest few and each of theirs were then run in the triple-zeta basis, where each method gives its lowest. They all start from r²SCAN's orbitals, so they can miss a state that it puts higher or lacks, as where Hartree–Fock would part the two spins further, or slide into another of the same symmetry. No solution's stability was tested, so one may be a saddle point, and too high. For each free atom, up to eight within 2 eV were run in every method. A d-block atom was also run from every high-spin filling of its s and d orbitals, and of their hybrids. Under about 100 eV, Hartree–Fock then made a like search of its own for the pair, and gives the lower of its two results. MP2 and CCSD(T) weren't run on that search's states.", "correlated_methods": "CCSD(T) is unrestricted MP2 in the triple-zeta basis, plus the difference between CCSD(T) and MP2 in the double-zeta one, without its highest empty orbitals. For the pair it's the lowest over the configurations that are lowest in r²SCAN, ωB97M-V or MP2. A run with an amplitude over 0.6 has broken down, and isn't counted, for the pair or for an atom. CCSD(T) also needs the same Hartree–Fock determinant in both bases. So under 100 eV it isn't given where a jump in the difference between their MP2 correlation energies suggests otherwise, as at about 0.2% of points. MP2 and CCSD(T) correlate the outer 36 of the 56 electrons, and are given only at distances where a gap still lies between those and the rest. In MP2 tests of four heavy pairs that freeze shallow shells, that raised the repulsion by up to 4% at 20 to 110 eV, and by up to 16% at a few eV.", "formulas": "ZBL, Kr–C and Molière aren't calculations of this pair. They're the general screened Coulomb formulas that simulators of sputtering and implantation use, with the last two on Firsov's screening length, as in SDTrimSP's manual (Mutzke et al., report IPP 2019-02).", "numerical_checks": "A sample of 89 pairs was searched again, about twice as widely. Atoms with open d shells are the hardest to search, and there is one such atom in 39 of those pairs, and two in 14. Of the sample's 1845 distances, the second search was over 0.05 eV lower at 5 (at worst by 0.08 eV, for Mg–La at 2.2 Å, or 4% of its energy of 2.11 eV), and the first at 4 (at worst by 0.12 eV, for Br–Zr at 2 Å, or 7.1% of its energy of -1.67 eV). At 24 test geometries of 12 pairs, a much finer grid, exact integrals on the same density, and dropping fewer nearly dependent functions each moved r²SCAN's repulsion by at most 0.004 eV, and at most 0.7%.", "lab_check": "This sort of pair hasn't been checked against measurements, which we have only for pairs of noble gases. Pairs of noble gases missed our check against 26 curves of 14 pairs, which were fitted to the scattering of fast beams between 1954 and 1974, and mostly come from one review (Leonas, Sov. Phys. Usp. 15, 266 (1973)). At the middles of those curves, from 0.4 to 78 eV, r²SCAN's closest approach is off by a mean 5.4% (the mark was 5%, the signed mean is +3.7% and the worst 13%), CCSD(T)'s by 5.4% and the ZBL formula's by 9.7%. In its changes between pairs, of a mean 0.61 Å, r²SCAN is off by 21% (the mark was a third), with the right sign in 219 of the 222 over 0.1 Å.", "free_atoms_in_r²SCAN": {"Cr": {"spin": 6, "highest_filled_level_eV": -3.82}, "Ge": {"spin": 2, "highest_filled_level_eV": -4.69}}, "energies_eV": [{"distance_Å": 0.25, "r²SCAN": 8208.9, "LDA": 8190.1, "PBE0": 8205.2, "ωB97M-V": 8208.8, "Hartree–Fock": 8216.9, "MP2": 8210.9, "CCSD(T)": 8211.3, "ZBL": 8312.6, "Kr–C": 8330.3, "Molière": 8282.9}, {"distance_Å": 0.3, "r²SCAN": 5330.2, "LDA": 5313.9, "PBE0": 5327.2, "ωB97M-V": 5330.2, "Hartree–Fock": 5338.1, "MP2": 5331.6, "CCSD(T)": 5332.0, "ZBL": 5413.9, "Kr–C": 5477.3, "Molière": 5621.6}, {"distance_Å": 0.35, "r²SCAN": 3664.9, "LDA": 3651.1, "PBE0": 3662.3, "ωB97M-V": 3665.1, "Hartree–Fock": 3671.5, "MP2": 3666.6, "CCSD(T)": 3666.6, "ZBL": 3678.7, "Kr–C": 3749.0, "Molière": 3993.9}, {"distance_Å": 0.4, "r²SCAN": 2556.8, "LDA": 2545.6, "PBE0": 2554.9, "ωB97M-V": 2556.9, "Hartree–Fock": 2563.3, "MP2": 2557.5, "CCSD(T)": 2557.9, "ZBL": 2583.8, "Kr–C": 2645.6, "Molière": 2931.1}, {"distance_Å": 0.45, "r²SCAN": 1765.8, "LDA": 1757.2, "PBE0": 1764.4, "ωB97M-V": 1765.9, "Hartree–Fock": 1769.4, "MP2": 1765.7, "CCSD(T)": 1765.8, "ZBL": 1863.9, "Kr–C": 1913.1, "Molière": 2202.4}, {"distance_Å": 0.5, "r²SCAN": 1250.5, "LDA": 1243.5, "PBE0": 1249.4, "ωB97M-V": 1250.6, "Hartree–Fock": 1253.2, "MP2": 1250.0, "CCSD(T)": 1250.1, "ZBL": 1374.3, "Kr–C": 1411.6, "Molière": 1684.1}, {"distance_Å": 0.6, "r²SCAN": 679.7, "LDA": 674.7, "PBE0": 679.3, "ωB97M-V": 680.1, "Hartree–Fock": 683.0, "MP2": 679.3, "CCSD(T)": 679.6, "ZBL": 786.6, "Kr–C": 807.1, "Molière": 1021.8}, {"distance_Å": 0.7, "r²SCAN": 404.3, "LDA": 400.1, "PBE0": 404.3, "ωB97M-V": 404.8, "Hartree–Fock": 409.1, "MP2": 403.9, "CCSD(T)": 404.7, "ZBL": 474.4, "Kr–C": 485.7, "Molière": 641.2}, {"distance_Å": 0.8, "r²SCAN": 252.3, "LDA": 248.2, "PBE0": 252.6, "ωB97M-V": 252.8, "Hartree–Fock": 259.4, "MP2": 251.7, "CCSD(T)": 253.2, "ZBL": 297.3, "Kr–C": 303.8, "Molière": 411.7}, {"distance_Å": 0.9, "r²SCAN": 158.9, "LDA": 154.8, "PBE0": 159.4, "ωB97M-V": 159.4, "Hartree–Fock": 167.5, "MP2": 157.2, "CCSD(T)": 159.7, "ZBL": 192.0, "Kr–C": 195.8, "Molière": 268.7}, {"distance_Å": 1.0, "r²SCAN": 100.4, "LDA": 96.59, "PBE0": 100.9, "ωB97M-V": 100.7, "Hartree–Fock": 108.1, "MP2": 98.0, "CCSD(T)": 100.8, "ZBL": 127.1, "Kr–C": 129.1, "Molière": 177.7}, {"distance_Å": 1.1, "r²SCAN": 63.43, "LDA": 60.52, "PBE0": 64.17, "ωB97M-V": 64.13, "Hartree–Fock": 69.46, "MP2": 61.72, "CCSD(T)": 64.09, "ZBL": 85.83, "Kr–C": 86.61, "Molière": 118.7}, {"distance_Å": 1.2, "r²SCAN": 39.77, "LDA": 37.63, "PBE0": 40.46, "ωB97M-V": 40.58, "Hartree–Fock": 44.45, "MP2": 38.43, "CCSD(T)": 40.44, "ZBL": 59.04, "Kr–C": 58.91, "Molière": 79.94}, {"distance_Å": 1.3, "r²SCAN": 24.68, "LDA": 22.77, "PBE0": 25.35, "ωB97M-V": 25.45, "Hartree–Fock": 28.99, "MP2": 25.78, "CCSD(T)": 25.27, "ZBL": 41.28, "Kr–C": 40.51, "Molière": 54.22}, {"distance_Å": 1.4, "r²SCAN": 15.2, "LDA": 13.45, "PBE0": 15.84, "ωB97M-V": 15.94, "Hartree–Fock": 19.23, "MP2": 16.34, "CCSD(T)": 15.74, "ZBL": 29.29, "Kr–C": 28.1, "Molière": 37.0}, {"distance_Å": 1.5, "r²SCAN": 9.128, "LDA": 7.495, "PBE0": 9.74, "ωB97M-V": 9.838, "Hartree–Fock": 12.9, "MP2": 10.28, "CCSD(T)": 9.62, "ZBL": 21.08, "Kr–C": 19.62, "Molière": 25.37}, {"distance_Å": 1.6, "r²SCAN": 5.19, "LDA": 3.665, "PBE0": 5.768, "ωB97M-V": 5.874, "Hartree–Fock": 8.69, "MP2": 6.312, "CCSD(T)": 5.64, "ZBL": 15.36, "Kr–C": 13.79, "Molière": 17.48}, {"distance_Å": 1.8, "r²SCAN": 0.986, "LDA": -0.296, "PBE0": 1.477, "ωB97M-V": 1.586, "Hartree–Fock": 3.86, "MP2": 1.979, "CCSD(T)": 1.378, "ZBL": 8.435, "Kr–C": 6.899, "Molière": 8.39}, {"distance_Å": 2.0, "r²SCAN": -0.699, "LDA": -1.684, "PBE0": -0.297, "ωB97M-V": -0.203, "Hartree–Fock": 1.516, "MP2": 0.155, "CCSD(T)": -0.315, "ZBL": 4.817, "Kr–C": 3.502, "Molière": 4.077}, {"distance_Å": 2.2, "r²SCAN": -1.284, "LDA": -2.3, "PBE0": -1.047, "ωB97M-V": -1.066, "Hartree–Fock": 0.155, "MP2": -0.782, "CCSD(T)": -1.124, "ZBL": 2.84, "Kr–C": 1.797, "Molière": 2.001}], "closest_approach": {"about": "The turning point of a head-on collision with that energy in the centre-of-mass frame, by interpolating each method's energies.", "values": [{"energy_eV": 1, "distance_Å": {"r²SCAN": 1.799, "LDA": 1.71, "PBE0": 1.839, "ωB97M-V": 1.85, "Hartree–Fock": 2.052, "MP2": 1.889, "CCSD(T)": 1.832, "ZBL": 2.624, "Kr–C": 2.378, "Molière": 2.397}, "formulas'_errors_in_%_of_r²SCAN's_distance": {"ZBL": 45.9, "Kr–C": 32.2, "Molière": 33.3}, "of_the_methods_but_Hartree–Fock": {"spread_in_%_of_r²SCAN's_distance": 10.0, "against_ZBL": "all stop the atoms closer together"}}, {"energy_eV": 3, "distance_Å": {"r²SCAN": 1.682, "LDA": 1.623, "PBE0": 1.707, "ωB97M-V": 1.713, "Hartree–Fock": 1.861, "MP2": 1.735, "CCSD(T)": 1.701, "ZBL": 2.179, "Kr–C": 2.046, "Molière": 2.086}, "formulas'_errors_in_%_of_r²SCAN's_distance": {"ZBL": 29.5, "Kr–C": 21.7, "Molière": 24.0}, "of_the_methods_but_Hartree–Fock": {"spread_in_%_of_r²SCAN's_distance": 6.6, "against_ZBL": "all stop the atoms closer together"}}, {"energy_eV": 10, "distance_Å": {"r²SCAN": 1.483, "LDA": 1.452, "PBE0": 1.495, "ωB97M-V": 1.497, "Hartree–Fock": 1.565, "MP2": 1.506, "CCSD(T)": 1.492, "ZBL": 1.742, "Kr–C": 1.692, "Molière": 1.752}, "formulas'_errors_in_%_of_r²SCAN's_distance": {"ZBL": 17.5, "Kr–C": 14.1, "Molière": 18.2}, "of_the_methods_but_Hartree–Fock": {"spread_in_%_of_r²SCAN's_distance": 3.6, "against_ZBL": "all stop the atoms closer together"}}, {"energy_eV": 30, "distance_Å": {"r²SCAN": 1.259, "LDA": 1.246, "PBE0": 1.264, "ωB97M-V": 1.265, "Hartree–Fock": 1.292, "MP2": 1.262, "CCSD(T)": 1.264, "ZBL": 1.393, "Kr–C": 1.382, "Molière": 1.455}, "formulas'_errors_in_%_of_r²SCAN's_distance": {"ZBL": 10.6, "Kr–C": 9.7, "Molière": 15.6}, "of_the_methods_but_Hartree–Fock": {"spread_in_%_of_r²SCAN's_distance": 1.5, "against_ZBL": "all stop the atoms closer together"}}, {"energy_eV": 100, "distance_Å": {"r²SCAN": 1.001, "LDA": 0.993, "PBE0": 1.002, "ωB97M-V": 1.002, "Hartree–Fock": 1.018, "MP2": 0.996, "CCSD(T)": 1.002, "ZBL": 1.06, "Kr–C": 1.064, "Molière": 1.143}, "formulas'_errors_in_%_of_r²SCAN's_distance": {"ZBL": 6.0, "Kr–C": 6.3, "Molière": 14.2}, "of_the_methods_but_Hartree–Fock": {"spread_in_%_of_r²SCAN's_distance": 0.9, "against_ZBL": "all stop the atoms closer together"}}, {"energy_eV": 300, "distance_Å": {"r²SCAN": 0.763, "LDA": 0.76, "PBE0": 0.763, "ωB97M-V": 0.763, "Hartree–Fock": 0.767, "MP2": 0.762, "CCSD(T)": 0.763, "ZBL": 0.798, "Kr–C": 0.803, "Molière": 0.874}, "formulas'_errors_in_%_of_r²SCAN's_distance": {"ZBL": 4.6, "Kr–C": 5.3, "Molière": 14.6}, "of_the_methods_but_Hartree–Fock": {"spread_in_%_of_r²SCAN's_distance": 0.5, "against_ZBL": "all stop the atoms closer together"}}, {"energy_eV": 1000, "distance_Å": {"r²SCAN": 0.535, "LDA": 0.534, "PBE0": 0.535, "ωB97M-V": 0.535, "Hartree–Fock": 0.535, "MP2": 0.535, "CCSD(T)": 0.535, "ZBL": 0.556, "Kr–C": 0.56, "Molière": 0.604}, "formulas'_errors_in_%_of_r²SCAN's_distance": {"ZBL": 3.9, "Kr–C": 4.8, "Molière": 13.0}, "of_the_methods_but_Hartree–Fock": {"spread_in_%_of_r²SCAN's_distance": 0.2, "against_ZBL": "all stop the atoms closer together"}}, {"energy_eV": 3000, "distance_Å": {"r²SCAN": 0.3778, "LDA": 0.3772, "PBE0": 0.3777, "ωB97M-V": 0.3778, "Hartree–Fock": 0.3781, "MP2": 0.3778, "CCSD(T)": 0.3779, "ZBL": 0.3784, "Kr–C": 0.3815, "Molière": 0.3961}, "formulas'_errors_in_%_of_r²SCAN's_distance": {"ZBL": 0.1, "Kr–C": 1.0, "Molière": 4.8}, "of_the_methods_but_Hartree–Fock": {"spread_in_%_of_r²SCAN's_distance": 0.2, "against_ZBL": "all stop the atoms closer together"}}]}, "momentum_transfer_cross_section": {"about": "The classical scattering integral of 1 − cos θ over the impact area, at that energy in the centre-of-mass frame, by our own quadrature. A calculated curve counts only where it's positive, so the pair's attraction is left out. The nuclear stopping is the energy that the moving atom loses to one at rest, integrated over the impact area, and so is that area times half its loss in a head-on collision. It's for the elements' mean masses, and leaves out electronic stopping.", "values": [{"energy_eV": 100, "area_Å²": {"r²SCAN": 3.67, "LDA": 3.61, "PBE0": 3.68, "ωB97M-V": 3.68, "Hartree–Fock": 3.78, "MP2": 3.62, "CCSD(T)": 3.68, "ZBL": 4.18, "Kr–C": 4.19, "Molière": 4.77}, "formulas'_errors_in_%_of_r²SCAN's_area": {"ZBL": 13.9, "Kr–C": 14.3, "Molière": 30.2}, "nuclear_stopping": {"Cr on Ge": {"energy_in_the_laboratory_eV": 172, "eV_Å²": {"r²SCAN": 306.0, "ZBL": 349.0}}, "Ge on Cr": {"energy_in_the_laboratory_eV": 240, "eV_Å²": {"r²SCAN": 427.0, "ZBL": 487.0}}}}, {"energy_eV": 300, "area_Å²": {"r²SCAN": 2.23, "LDA": 2.21, "PBE0": 2.24, "ωB97M-V": 2.24, "Hartree–Fock": 2.28, "MP2": 2.22, "CCSD(T)": 2.24, "ZBL": 2.44, "Kr–C": 2.47, "Molière": 2.9}, "formulas'_errors_in_%_of_r²SCAN's_area": {"ZBL": 9.1, "Kr–C": 10.5, "Molière": 30.0}, "nuclear_stopping": {"Cr on Ge": {"energy_in_the_laboratory_eV": 515, "eV_Å²": {"r²SCAN": 559.0, "ZBL": 611.0}}, "Ge on Cr": {"energy_in_the_laboratory_eV": 719, "eV_Å²": {"r²SCAN": 781.0, "ZBL": 853.0}}}}, {"energy_eV": 1000, "area_Å²": {"r²SCAN": 1.14, "LDA": 1.13, "PBE0": 1.13, "ωB97M-V": 1.14, "Hartree–Fock": 1.14, "MP2": 1.13, "CCSD(T)": 1.14, "ZBL": 1.24, "Kr–C": 1.26, "Molière": 1.48}, "formulas'_errors_in_%_of_r²SCAN's_area": {"ZBL": 8.8, "Kr–C": 10.6, "Molière": 30.7}, "nuclear_stopping": {"Cr on Ge": {"energy_in_the_laboratory_eV": 1716, "eV_Å²": {"r²SCAN": 947.0, "ZBL": 1030.0}}, "Ge on Cr": {"energy_in_the_laboratory_eV": 2397, "eV_Å²": {"r²SCAN": 1320.0, "ZBL": 1440.0}}}}, {"energy_eV": 3000, "area_Å²": {"r²SCAN": 0.581, "LDA": 0.579, "PBE0": 0.58, "ωB97M-V": 0.58, "Hartree–Fock": 0.581, "MP2": 0.581, "CCSD(T)": 0.58, "ZBL": 0.601, "Kr–C": 0.613, "Molière": 0.689}, "formulas'_errors_in_%_of_r²SCAN's_area": {"ZBL": 3.6, "Kr–C": 5.5, "Molière": 18.7}, "nuclear_stopping": {"Cr on Ge": {"energy_in_the_laboratory_eV": 5148, "eV_Å²": {"r²SCAN": 1450.0, "ZBL": 1510.0}}, "Ge on Cr": {"energy_in_the_laboratory_eV": 7191, "eV_Å²": {"r²SCAN": 2030.0, "ZBL": 2100.0}}}}]}, "electronic_states": {"about": "In r²SCAN. The screening is the energy as a share of the bare nuclei's repulsion. The spin is the excess of electrons with one spin over those with the other, or 2S. Where S² is well over S(S + 1), the determinant mixes several spin states, and its spin needn't be the true ground state's. Other methods' spins are given where their lowest configuration's differs. A dipole is positive if the second atom's end is. The next configuration's energy is over the lowest's, and is given only where one that was run lies within 1 eV. It has to differ in its numbers of σ, π, δ or φ electrons, or of doubly filled orbitals.", "values": [{"distance_Å": 0.25, "screening": 0.186, "electrons": "24 σ, 24 π, 8 δ", "spin": 0, "S²": 0.0, "highest_filled_level_eV": -6.04, "dipole_D": 1.4, "starts_tried": 4}, {"distance_Å": 0.3, "screening": 0.145, "electrons": "24 σ, 24 π, 8 δ", "spin": 0, "S²": 0.0, "highest_filled_level_eV": -5.36, "dipole_D": -1.14, "starts_tried": 5}, {"distance_Å": 0.35, "screening": 0.116, "electrons": "24 σ, 24 π, 8 δ", "spin": 0, "S²": 0.0, "highest_filled_level_eV": -5.23, "dipole_D": -1.48, "starts_tried": 6}, {"distance_Å": 0.4, "screening": 0.0925, "electrons": "24 σ, 24 π, 8 δ", "spin": 0, "S²": 0.0, "highest_filled_level_eV": -5.16, "dipole_D": -2.94, "starts_tried": 11}, {"distance_Å": 0.45, "screening": 0.0719, "electrons": "24 σ, 24 π, 8 δ", "spin": 0, "S²": 0.0, "highest_filled_level_eV": -5.34, "dipole_D": -3.71, "starts_tried": 11}, {"distance_Å": 0.5, "screening": 0.0565, "electrons": "24 σ, 24 π, 8 δ", "spin": 0, "S²": 0.0, "highest_filled_level_eV": -5.01, "dipole_D": -4.25, "starts_tried": 7}, {"distance_Å": 0.6, "screening": 0.0369, "electrons": "24 σ, 24 π, 8 δ", "spin": 0, "S²": 0.0, "highest_filled_level_eV": -4.8, "dipole_D": -4.93, "starts_tried": 7}, {"distance_Å": 0.7, "screening": 0.0256, "electrons": "24 σ, 24 π, 8 δ", "spin": 0, "S²": 0.0, "highest_filled_level_eV": -4.71, "dipole_D": -5.45, "starts_tried": 7}, {"distance_Å": 0.8, "screening": 0.0182, "electrons": "24 σ, 24 π, 8 δ", "spin": 0, "S²": 0.0, "highest_filled_level_eV": -4.65, "dipole_D": -5.35, "starts_tried": 14}, {"distance_Å": 0.9, "screening": 0.0129, "electrons": "24 σ, 24 π, 8 δ", "spin": 0, "S²": 0.0, "highest_filled_level_eV": -4.27, "dipole_D": -4.58, "starts_tried": 15}, {"distance_Å": 1.0, "screening": 0.00908, "electrons": "24 σ, 24 π, 8 δ", "spin": 0, "S²": 0.0, "highest_filled_level_eV": -2.99, "dipole_D": -3.79, "spin_in_other_methods": {"Hartree–Fock": 2}, "next_configuration_eV": 0.09, "starts_tried": 19}, {"distance_Å": 1.1, "screening": 0.00631, "electrons": "25 σ, 24 π, 7 δ", "spin": 2, "S²": 2.02, "highest_filled_level_eV": -3.95, "dipole_D": -1.1, "spin_in_other_methods": {"Hartree–Fock": 4, "MP2": 0}, "next_configuration_eV": 0.61, "starts_tried": 18}, {"distance_Å": 1.2, "screening": 0.00432, "electrons": "26 σ, 24 π, 6 δ", "spin": 4, "S²": 6.08, "highest_filled_level_eV": -3.8, "dipole_D": 0.48, "spin_in_other_methods": {"MP2": 2}, "next_configuration_eV": 0.55, "starts_tried": 25}, {"distance_Å": 1.3, "screening": 0.0029, "electrons": "26 σ, 24 π, 6 δ", "spin": 4, "S²": 6.1, "highest_filled_level_eV": -4.04, "dipole_D": 0.01, "next_configuration_eV": 0.99, "starts_tried": 25}, {"distance_Å": 1.4, "screening": 0.00192, "electrons": "26 σ, 24 π, 6 δ", "spin": 4, "S²": 6.13, "highest_filled_level_eV": -4.26, "dipole_D": -0.47, "starts_tried": 28}, {"distance_Å": 1.5, "screening": 0.00124, "electrons": "26 σ, 24 π, 6 δ", "spin": 4, "S²": 6.18, "highest_filled_level_eV": -4.46, "dipole_D": -0.92, "starts_tried": 27}, {"distance_Å": 1.6, "screening": 0.000751, "electrons": "26 σ, 24 π, 6 δ", "spin": 4, "S²": 6.27, "highest_filled_level_eV": -4.64, "dipole_D": -1.33, "starts_tried": 27}, {"distance_Å": 1.8, "screening": 0.00016, "electrons": "26 σ, 24 π, 6 δ", "spin": 4, "S²": 6.59, "highest_filled_level_eV": -4.78, "dipole_D": -2.05, "next_configuration_eV": 0.93, "starts_tried": 29}, {"distance_Å": 2.0, "screening": -0.000126, "electrons": "26 σ, 24 π, 6 δ", "spin": 4, "S²": 7.01, "highest_filled_level_eV": -4.51, "dipole_D": -2.63, "spin_in_other_methods": {"Hartree–Fock": 8}, "next_configuration_eV": 0.33, "starts_tried": 33}, {"distance_Å": 2.2, "screening": -0.000255, "electrons": "27 σ, 23 π, 6 δ", "spin": 4, "S²": 6.82, "highest_filled_level_eV": -4.49, "dipole_D": -2.68, "spin_in_other_methods": {"Hartree–Fock": 8, "MP2": 8}, "next_configuration_eV": 0.01, "starts_tried": 36}]}, "convergence_with_the_basis": [{"distance_Å": 0.4, "r²SCAN_eV": {"double_zeta": 2588.0, "triple_zeta": 2556.8, "quadruple_zeta": 2554.5}, "triple_over_quadruple_in_%": 0.1}, {"distance_Å": 0.8, "r²SCAN_eV": {"double_zeta": 256.2, "triple_zeta": 252.3, "quadruple_zeta": 251.7}, "triple_over_quadruple_in_%": 0.2}, {"distance_Å": 1.3, "r²SCAN_eV": {"double_zeta": 24.73, "triple_zeta": 24.68, "quadruple_zeta": 24.65}, "triple_over_quadruple_in_%": 0.2}, {"distance_Å": 1.6, "r²SCAN_eV": {"double_zeta": 5.138, "triple_zeta": 5.19, "quadruple_zeta": 5.171}, "triple_over_quadruple_in_%": 0.4}], "against_VASP": {"about": "How close VASP's PAW files can come. These are other runs than those above: r²SCAN without spin and with Fermi smearing of 0.3 eV, for the pair and its atoms, so that both codes treat spin and occupations alike. The values are free energies. VASP had its PBE-made files, a cubic box of 11 Å and the stated cutoff. Its error is against PySCF with all electrons, and includes those of its frozen cores, its overlapping spheres, its cutoff and its box, and that of PySCF's basis. The box's reached 3.5% in tests with Cs, at 3 eV. VASP's error is given as a percentage only where the all-electron repulsion is over 3 eV. A null is a run that didn't converge or finish, as VASP's may not where its spheres overlap far.", "values": [{"distance_Å": 0.9, "all_electrons_eV": 154.1, "VASP_eV": {"Cr and Ge at 400 eV": 56.13, "Cr_pv and Ge_d at 400 eV": 110.7, "Cr_sv_GW and Ge_sv_GW at 900 eV": 227.2}, "error_in_%": {"Cr and Ge at 400 eV": -63.6, "Cr_pv and Ge_d at 400 eV": -28.2, "Cr_sv_GW and Ge_sv_GW at 900 eV": 47.4}}, {"distance_Å": 1.0, "all_electrons_eV": 95.41, "VASP_eV": {"Cr and Ge at 400 eV": 38.06, "Cr_pv and Ge_d at 400 eV": 59.59, "Cr_sv_GW and Ge_sv_GW at 900 eV": 124.5}, "error_in_%": {"Cr and Ge at 400 eV": -60.1, "Cr_pv and Ge_d at 400 eV": -37.5, "Cr_sv_GW and Ge_sv_GW at 900 eV": 30.5}}, {"distance_Å": 1.1, "all_electrons_eV": 58.99, "VASP_eV": {"Cr and Ge at 400 eV": 25.68, "Cr_pv and Ge_d at 400 eV": 33.56, "Cr_sv_GW and Ge_sv_GW at 900 eV": 69.2}, "error_in_%": {"Cr and Ge at 400 eV": -56.5, "Cr_pv and Ge_d at 400 eV": -43.1, "Cr_sv_GW and Ge_sv_GW at 900 eV": 17.3}}, {"distance_Å": 1.2, "all_electrons_eV": 36.31, "VASP_eV": {"Cr and Ge at 400 eV": 17.27, "Cr_pv and Ge_d at 400 eV": 20.56, "Cr_sv_GW and Ge_sv_GW at 900 eV": 39.32}, "error_in_%": {"Cr and Ge at 400 eV": -52.4, "Cr_pv and Ge_d at 400 eV": -43.4, "Cr_sv_GW and Ge_sv_GW at 900 eV": 8.3}}, {"distance_Å": 1.3, "all_electrons_eV": 21.87, "VASP_eV": {"Cr and Ge at 400 eV": 11.39, "Cr_pv and Ge_d at 400 eV": 13.61, "Cr_sv_GW and Ge_sv_GW at 900 eV": 22.63}, "error_in_%": {"Cr and Ge at 400 eV": -47.9, "Cr_pv and Ge_d at 400 eV": -37.8, "Cr_sv_GW and Ge_sv_GW at 900 eV": 3.5}}, {"distance_Å": 1.4, "all_electrons_eV": 12.52, "VASP_eV": {"Cr and Ge at 400 eV": 7.079, "Cr_pv and Ge_d at 400 eV": 9.091, "Cr_sv_GW and Ge_sv_GW at 900 eV": 12.74}, "error_in_%": {"Cr and Ge at 400 eV": -43.5, "Cr_pv and Ge_d at 400 eV": -27.4, "Cr_sv_GW and Ge_sv_GW at 900 eV": 1.7}}, {"distance_Å": 1.5, "all_electrons_eV": 6.384, "VASP_eV": {"Cr and Ge at 400 eV": 3.788, "Cr_pv and Ge_d at 400 eV": 5.487, "Cr_sv_GW and Ge_sv_GW at 900 eV": 6.506}, "error_in_%": {"Cr and Ge at 400 eV": -40.7, "Cr_pv and Ge_d at 400 eV": -14.0, "Cr_sv_GW and Ge_sv_GW at 900 eV": 1.9}}, {"distance_Å": 1.6, "all_electrons_eV": 2.349, "VASP_eV": {"Cr and Ge at 400 eV": 1.241, "Cr_pv and Ge_d at 400 eV": 2.436, "Cr_sv_GW and Ge_sv_GW at 900 eV": 2.46}}, {"distance_Å": 1.8, "all_electrons_eV": -1.892, "VASP_eV": {"Cr and Ge at 400 eV": -2.057, "Cr_pv and Ge_d at 400 eV": -1.673, "Cr_sv_GW and Ge_sv_GW at 900 eV": -1.815}}, {"distance_Å": 2.0, "all_electrons_eV": -3.396, "VASP_eV": {"Cr and Ge at 400 eV": -3.442, "Cr_pv and Ge_d at 400 eV": -3.298, "Cr_sv_GW and Ge_sv_GW at 900 eV": -3.345}}, {"distance_Å": 2.2, "all_electrons_eV": -3.665, "VASP_eV": {"Cr and Ge at 400 eV": -3.687, "Cr_pv and Ge_d at 400 eV": -3.599, "Cr_sv_GW and Ge_sv_GW at 900 eV": -3.627}}]}, "run_times": ["a free atom's levels in PySCF, in r²SCAN and then Hartree–Fock, to choose its frozen core, 2 runs (1 atoms): 3 to 7 s each on 16 vCPUs (AMD EPYC).", "all-electron runs of a free atom in PySCF: a search of its configurations in r²SCAN, and then LDA, PBE0, ωB97M-V, Hartree–Fock, MP2 and CCSD(T), 2 runs (1 atoms): 30 to 36 s each on 16 vCPUs (AMD EPYC).", "all-electron runs of the pair at each distance in PySCF: a search of its configurations in r²SCAN, and then LDA, PBE0, ωB97M-V, Hartree–Fock, MP2 and CCSD(T) (2 atoms): 5,928 s on 32 vCPUs (Intel Xeon).", "a search of the pair's configurations, in all-electron Hartree–Fock in PySCF (2 atoms): 994 s on 16 vCPUs (AMD EPYC).", "all-electron runs of a free atom in PySCF, from each high-spin filling of its s and d orbitals: r²SCAN, LDA, PBE0, ωB97M-V, Hartree–Fock, MP2 and CCSD(T) (1 atoms): 90 s on 16 vCPUs (AMD EPYC).", "all-electron r²SCAN single points without spin in PySCF, of the pair and its atoms (2 atoms): 173 s on 16 vCPUs (AMD EPYC)."]}